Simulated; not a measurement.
{"formula": "Ra2PoO", "space_group": "P4/nmm", "property": "orbital make-up of the electronic states", "method": {"name": "r²SCAN+rVV10, with Löwdin's projections of the states", "program": "our DFT code", "known_error": "In our tests on 61 crystals, our DFT code and VASP agreed within 0.05 eV on a centre and 1 point on a share nine times in ten, but another choice of orbitals often changes a share by 10 to 60% of itself, and typically moves a centre by 0.1 eV, or by 0.3 for an early metal's d and 0.7 for a metal's p."}, "notes": ["Our DFT code projects the states on free atoms' orbitals, made orthogonal by Löwdin's method, and our own script averages over energy, so counts and shares are approximate.", "A shell's centre is the mean energy of the middle 80% of its filled states, over all its element's atoms, and its marks are the means around their 10% and 90% points. Its count includes its share of the bonds, so a formally empty shell has one too.", "What a shell has below the lowest energy that is counted, as in the 2s bands of N, O and F, is left out, so its count can be short.", "Energies are from the valence-band top, and states are counted down to −12 eV. A shell may have gaps between its marks, so its centre is a mean and needn't be a level. Weight in a distant band can pull a mark far out, and the centre too.", "The shares of the highest filled and the lowest empty state are means over any states that are degenerate with them. Those within 0.3 eV can differ, since a flatter band nearby can outweigh that state.", "The rest of the states lies in shells that aren't named, such as most elements' outer s, or in no orbital, as between the atoms. Most metals' empty p shells aren't projected on, so their neighbours' counts and shares take in part of that weight.", "The empty d shell of Ra is projected on for the shares, and not for the counts.", "The d shell of Ra is wide enough to take in part of the neighbours' states, so its weight in the filled states can be too high.", "These states are calculated without spin–orbit coupling, which would split Po 6p.", "The remaining notes are on the crystal's structure and ground state.", "Nearly all the compounds of Po and Ra from which the hull is built are copies of like elements' compounds, so a missing competing phase is likelier than usual.", "Without spin–orbit coupling, the gap in r²SCAN+rVV10 of a compound of Pb, Bi or Po can be far wider than the real one, as it is in PbTe and Bi₂Te₃.", "With spin–orbit coupling a gap in r²SCAN+rVV10 is usually too narrow, so it needn't be nearer the real one than the gap without."], "values": {"filled_shells": {"Po 6p": {"electrons_per_atom": 5.4, "centre_eV": -0.77, "lower_mark_eV": -1.6, "upper_mark_eV": -0.3}, "O 2p": {"electrons_per_atom": 5.5, "centre_eV": -1.26, "lower_mark_eV": -2.7, "upper_mark_eV": -0.5}}, "shares_within_0.3_eV_of_the_valence_band_top_percent": {"Po 6p": 63, "O 2p": 26, "Ra 6d": 6, "the rest": 4}, "shares_within_0.3_eV_of_the_conduction_band_bottom_percent": {"Ra 6d": 88, "Po 6p": 3, "the rest": 9}, "shares_of_the_highest_filled_state_percent": {"Po 6p": 70, "O 2p": 25, "Ra 6d": 2, "the rest": 4}, "shares_of_the_lowest_empty_state_percent": {"Ra 6d": 97, "the rest": 3}}, "structure": {"origin_choice": 2, "cell": {"a": 5.239, "c": 10.386}, "sites": [["Ra", "2a", 0.75, 0.25, 0], ["Ra", "2c", 0.25, 0.25, 0.3315], ["Po", "2c", 0.25, 0.25, 0.704], ["O", "2c", 0.25, 0.25, 0.0891]], "relaxed_in": "r²SCAN+rVV10", "starting_structure": "a guess, made by putting other elements into another crystal's structure, with its cell estimated from like compounds, by learned potentials and a fit to DFT's volumes"}, "ground_state": {"method": "r²SCAN+rVV10", "program": "our DFT code", "energy_above_hull_meV_per_atom": 0, "magnetic_order": "none"}, "run_times": {"this_property": ["Our DFT code, r²SCAN+rVV10 single point with density of states, 2 runs (8 atoms, 75 k-points, 726-point k-mesh for the density of states): 19 to 21 s each on 16 vCPUs (Intel Xeon).", "Of these, the runs added for the analysis of the shells (methods run: r²SCAN+rVV10) used 5.6 vCPU-minutes.", "Of these, the runs added for the analysis of the band edges (methods run: r²SCAN+rVV10) used 5.1 vCPU-minutes.", "A calculation may also rest on runs that weren't added for it."]}}